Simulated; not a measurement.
{"series": "Pairs of H in oxygen vacancies in amorphous In–Ga oxide (In:Ga = 1:2)", "what_changes": "the site, named by the metals about the O that was taken out", "about": "These values are gathered from the members' own records, and the series may have further members that aren't given here. A pair of members is compared in the methods that have both. The methods disagree on it if two put it in opposite orders, each by more than any stated margin, and it's otherwise too close to tell if one is within that margin. Signs are counted likewise. A percentage is null where the mean size is within the margin. Agreement between methods doesn't show that they're right.", "quantities": [{"quantity": "the level (+2/0) from the conduction edge, in eV", "methods_and_checks": ["Plane-wave PAW DFT, in periodic amorphous cells of about 72 metal atoms that a learned potential quenched and r²SCAN relaxed. r²SCAN found the structures, and the hybrids are single points there. DD-PBE0 has 1/ε∞ of exact exchange, and HISS is a double range-separated hybrid. \"HSE06, relaxed\" is no single point, but has each structure converged again in HSE06. At each charge DFT relaxed starting structures about the site, and for a full shell that stayed there a learned potential proposed more. The lowest form at the site was taken, which needn't be the lowest in the cell. Where hops were searched, it then settled, step by step, into any lower minimum that it reaches with its electrons kept, either over less than 0.2 eV or, if that minimum is no hop away, by a way no higher than its lowest hop. Values are for the settled form unless they say otherwise. At charge 0 only forms with both H on metals were searched, and others may lie lower. At +2, which was searched less widely, the pair is H₂, or one H on metal with a hydroxyl near it. A formation energy has the Fermi level at the conduction edge, counts O from ½O₂ and H from ½H₂ at rest, and has Kumagai and Oba's correction for a charge's images. A level (q/q′) is the Fermi level at which those charges tie. Levels are counted from the same method's conduction edge in the perfect cell, with its atoms at rest, so a negative one is in the gap and a positive one in the band. A site that has no such form, as one that traps nothing, has no value. From each method's conduction edge, 29 levels lay on average 0.57 eV higher in r²SCAN than in the RPA with G₀W₀'s edge, and 0.40 higher in HSE06 (19 and 14% of G₀W₀'s gap). DD-PBE0's and HISS's differed from the RPA's by 2 and 5% of it (root mean squares), though their gaps are 17% wider. In a larger sample r²SCAN's offset from the RPA was about 60% greater in Ga₂O₃ than in In-rich films, and HSE06's 35% (from seven and eight levels), so both probably understate a fall in levels with Ga. Shallow forms may ionise in a larger cell, and are commonest in films with little Ga. We found no measured thermodynamic level or formation energy of this defect in an amorphous film, so those and their trends with composition are unchecked. HSE06's gap of amorphous InGaZnO₄ is 21% under measured ones, and DD-PBE0's and HISS's are 8 to 9% over."], "members": [{"member": "cell 1, site 165 (InGa2)", "r²SCAN": 0.75, "HSE06": 0.44, "DD-PBE0": -0.04, "HISS": -0.11}, {"member": "cell 2, site 166 (Ga4)", "r²SCAN": 0.65, "HSE06": 0.43, "DD-PBE0": -0.02, "HISS": -0.03, "HSE06, relaxed": 0.4}, {"member": "cell 3, site 164 (InGa2)", "r²SCAN": 0.9, "HSE06": 0.69, "DD-PBE0": 0.24, "HISS": 0.24, "HSE06, relaxed": 0.66}, {"member": "cell 4, site 120 (Ga3)", "r²SCAN": 0.54, "HSE06": 0.36, "DD-PBE0": -0.08, "HISS": 0.0, "HSE06, relaxed": 0.35}, {"member": "cell 5, site 73 (In2Ga)", "r²SCAN": 0.41, "HSE06": 0.24, "DD-PBE0": -0.19, "HISS": -0.16, "HSE06, relaxed": 0.21}, {"member": "cell 6, site 92 (Ga2)", "r²SCAN": 0.06, "HSE06": -0.14, "DD-PBE0": -0.59, "HISS": -0.56, "HSE06, relaxed": -0.17}, {"member": "cell 7, site 105 (Ga3)", "r²SCAN": 0.77, "HSE06": 0.6, "DD-PBE0": 0.16, "HISS": 0.19, "HSE06, relaxed": 0.57}, {"member": "cell 8, site 95 (In2Ga)", "r²SCAN": 0.66, "HSE06": 0.51, "DD-PBE0": 0.08, "HISS": 0.19, "HSE06, relaxed": 0.47}], "agreement": {"margin": 0.05, "all methods": {"on_each_member's_sign": {"agree": 3, "disagree": 4, "too_close_to_tell": 1}, "on_each_pair's_order": {"agree": 18, "disagree": 3, "too_close_to_tell": 7}}, "HSE06 against r²SCAN": {"on_each_member's_sign": {"agree": 7, "disagree": 1}, "on_each_pair's_order": {"agree": 24, "disagree": 1, "too_close_to_tell": 3}, "mean_difference": -0.201, "mean_absolute_difference_as_percent_of_the_mean_size": 34.0, "mean_absolute_difference_in_changes_between_members_as_percent_of_their_mean_size": 18.1}, "DD-PBE0 against r²SCAN": {"on_each_member's_sign": {"agree": 3, "disagree": 3, "too_close_to_tell": 2}, "on_each_pair's_order": {"agree": 23, "disagree": 1, "too_close_to_tell": 4}, "mean_difference": -0.647, "mean_absolute_difference_as_percent_of_the_mean_size": 109.3, "mean_absolute_difference_in_changes_between_members_as_percent_of_their_mean_size": 24.0}, "HISS against r²SCAN": {"on_each_member's_sign": {"agree": 3, "disagree": 3, "too_close_to_tell": 2}, "on_each_pair's_order": {"agree": 18, "disagree": 3, "too_close_to_tell": 7}, "mean_difference": -0.623, "mean_absolute_difference_as_percent_of_the_mean_size": 105.1, "mean_absolute_difference_in_changes_between_members_as_percent_of_their_mean_size": 45.0}, "HSE06, relaxed against r²SCAN": {"on_each_member's_sign": {"agree": 6, "disagree": 1}, "on_each_pair's_order": {"agree": 19, "disagree": 0, "too_close_to_tell": 2}, "mean_difference": -0.214, "mean_absolute_difference_as_percent_of_the_mean_size": 37.6, "mean_absolute_difference_in_changes_between_members_as_percent_of_their_mean_size": 9.2}}}, {"quantity": "the level (+2/0) from the conduction edge once each charge has made the most downhill of its lowest few hops, if any, in eV", "methods_and_checks": ["Plane-wave PAW DFT, in periodic amorphous cells of about 72 metal atoms that a learned potential quenched and r²SCAN relaxed. r²SCAN found the structures, and the hybrids are single points there. DD-PBE0 has 1/ε∞ of exact exchange, and HISS is a double range-separated hybrid. \"HSE06, relaxed\" is no single point, but has each structure converged again in HSE06. At each charge DFT relaxed starting structures about the site, and for a full shell that stayed there a learned potential proposed more. The lowest form at the site was taken, which needn't be the lowest in the cell. Where hops were searched, it then settled, step by step, into any lower minimum that it reaches with its electrons kept, either over less than 0.2 eV or, if that minimum is no hop away, by a way no higher than its lowest hop. Values are for the settled form unless they say otherwise. At charge 0 only forms with both H on metals were searched, and others may lie lower. At +2, which was searched less widely, the pair is H₂, or one H on metal with a hydroxyl near it. A formation energy has the Fermi level at the conduction edge, counts O from ½O₂ and H from ½H₂ at rest, and has Kumagai and Oba's correction for a charge's images. A level (q/q′) is the Fermi level at which those charges tie. Levels are counted from the same method's conduction edge in the perfect cell, with its atoms at rest, so a negative one is in the gap and a positive one in the band. A site that has no such form, as one that traps nothing, has no value. From each method's conduction edge, 29 levels lay on average 0.57 eV higher in r²SCAN than in the RPA with G₀W₀'s edge, and 0.40 higher in HSE06 (19 and 14% of G₀W₀'s gap). DD-PBE0's and HISS's differed from the RPA's by 2 and 5% of it (root mean squares), though their gaps are 17% wider. In a larger sample r²SCAN's offset from the RPA was about 60% greater in Ga₂O₃ than in In-rich films, and HSE06's 35% (from seven and eight levels), so both probably understate a fall in levels with Ga. Shallow forms may ionise in a larger cell, and are commonest in films with little Ga. We found no measured thermodynamic level or formation energy of this defect in an amorphous film, so those and their trends with composition are unchecked. HSE06's gap of amorphous InGaZnO₄ is 21% under measured ones, and DD-PBE0's and HISS's are 8 to 9% over."], "members": [{"member": "cell 1, site 165 (InGa2)", "r²SCAN": 0.4, "HSE06": 0.15, "DD-PBE0": -0.31, "HISS": -0.34}, {"member": "cell 2, site 166 (Ga4)", "r²SCAN": 0.65, "HSE06": 0.43, "DD-PBE0": -0.02, "HISS": -0.03, "HSE06, relaxed": 0.4}, {"member": "cell 3, site 164 (InGa2)", "r²SCAN": 0.57, "HSE06": 0.39, "DD-PBE0": -0.05, "HISS": -0.02, "HSE06, relaxed": 0.36}, {"member": "cell 4, site 120 (Ga3)", "r²SCAN": 0.54, "HSE06": 0.36, "DD-PBE0": -0.08, "HISS": 0.0, "HSE06, relaxed": 0.35}, {"member": "cell 5, site 73 (In2Ga)", "r²SCAN": 0.41, "HSE06": 0.24, "DD-PBE0": -0.19, "HISS": -0.16, "HSE06, relaxed": 0.21}, {"member": "cell 6, site 92 (Ga2)", "r²SCAN": 0.06, "HSE06": -0.14, "DD-PBE0": -0.59, "HISS": -0.56, "HSE06, relaxed": -0.17}, {"member": "cell 7, site 105 (Ga3)", "r²SCAN": 0.67, "HSE06": 0.53, "DD-PBE0": 0.09, "HISS": 0.14, "HSE06, relaxed": 0.49}, {"member": "cell 8, site 95 (In2Ga)", "r²SCAN": 0.66, "HSE06": 0.51, "DD-PBE0": 0.08, "HISS": 0.19, "HSE06, relaxed": 0.47}], "agreement": {"margin": 0.05, "all methods": {"on_each_member's_sign": {"agree": 2, "disagree": 4, "too_close_to_tell": 2}, "on_each_pair's_order": {"agree": 21, "disagree": 0, "too_close_to_tell": 7}}, "HSE06 against r²SCAN": {"on_each_member's_sign": {"agree": 7, "disagree": 1}, "on_each_pair's_order": {"agree": 22, "disagree": 0, "too_close_to_tell": 6}, "mean_difference": -0.186, "mean_absolute_difference_as_percent_of_the_mean_size": 37.6, "mean_absolute_difference_in_changes_between_members_as_percent_of_their_mean_size": 19.1}, "DD-PBE0 against r²SCAN": {"on_each_member's_sign": {"agree": 2, "disagree": 4, "too_close_to_tell": 2}, "on_each_pair's_order": {"agree": 22, "disagree": 0, "too_close_to_tell": 6}, "mean_difference": -0.629, "mean_absolute_difference_as_percent_of_the_mean_size": 127.0, "mean_absolute_difference_in_changes_between_members_as_percent_of_their_mean_size": 23.9}, "HISS against r²SCAN": {"on_each_member's_sign": {"agree": 2, "disagree": 3, "too_close_to_tell": 3}, "on_each_pair's_order": {"agree": 21, "disagree": 0, "too_close_to_tell": 7}, "mean_difference": -0.593, "mean_absolute_difference_as_percent_of_the_mean_size": 119.7, "mean_absolute_difference_in_changes_between_members_as_percent_of_their_mean_size": 45.9}, "HSE06, relaxed against r²SCAN": {"on_each_member's_sign": {"agree": 6, "disagree": 1}, "on_each_pair's_order": {"agree": 15, "disagree": 0, "too_close_to_tell": 6}, "mean_difference": -0.207, "mean_absolute_difference_as_percent_of_the_mean_size": 40.7, "mean_absolute_difference_in_changes_between_members_as_percent_of_their_mean_size": 12.7}}}, {"quantity": "the formation energy at charge +2, in eV", "methods_and_checks": ["Plane-wave PAW DFT, in periodic amorphous cells of about 72 metal atoms that a learned potential quenched and r²SCAN relaxed. r²SCAN found the structures, and the hybrids are single points there. DD-PBE0 has 1/ε∞ of exact exchange, and HISS is a double range-separated hybrid. \"HSE06, relaxed\" is no single point, but has each structure converged again in HSE06. At each charge DFT relaxed starting structures about the site, and for a full shell that stayed there a learned potential proposed more. The lowest form at the site was taken, which needn't be the lowest in the cell. Where hops were searched, it then settled, step by step, into any lower minimum that it reaches with its electrons kept, either over less than 0.2 eV or, if that minimum is no hop away, by a way no higher than its lowest hop. Values are for the settled form unless they say otherwise. At charge 0 only forms with both H on metals were searched, and others may lie lower. At +2, which was searched less widely, the pair is H₂, or one H on metal with a hydroxyl near it. A formation energy has the Fermi level at the conduction edge, counts O from ½O₂ and H from ½H₂ at rest, and has Kumagai and Oba's correction for a charge's images. A level (q/q′) is the Fermi level at which those charges tie. Levels are counted from the same method's conduction edge in the perfect cell, with its atoms at rest, so a negative one is in the gap and a positive one in the band. A site that has no such form, as one that traps nothing, has no value. From each method's conduction edge, 29 levels lay on average 0.57 eV higher in r²SCAN than in the RPA with G₀W₀'s edge, and 0.40 higher in HSE06 (19 and 14% of G₀W₀'s gap). DD-PBE0's and HISS's differed from the RPA's by 2 and 5% of it (root mean squares), though their gaps are 17% wider. In a larger sample r²SCAN's offset from the RPA was about 60% greater in Ga₂O₃ than in In-rich films, and HSE06's 35% (from seven and eight levels), so both probably understate a fall in levels with Ga. Shallow forms may ionise in a larger cell, and are commonest in films with little Ga. We found no measured thermodynamic level or formation energy of this defect in an amorphous film, so those and their trends with composition are unchecked. HSE06's gap of amorphous InGaZnO₄ is 21% under measured ones, and DD-PBE0's and HISS's are 8 to 9% over."], "members": [{"member": "cell 1, site 165 (InGa2)", "r²SCAN": 2.81, "HSE06": 3.07, "DD-PBE0": 3.95, "HISS": 4.02}, {"member": "cell 2, site 166 (Ga4)", "r²SCAN": 3.03, "HSE06": 3.28, "DD-PBE0": 4.18, "HISS": 4.28, "HSE06, relaxed": 3.33}, {"member": "cell 3, site 164 (InGa2)", "r²SCAN": 2.45, "HSE06": 2.66, "DD-PBE0": 3.53, "HISS": 3.61, "HSE06, relaxed": 2.72}, {"member": "cell 4, site 120 (Ga3)", "r²SCAN": 3.25, "HSE06": 3.57, "DD-PBE0": 4.47, "HISS": 4.55, "HSE06, relaxed": 3.59}, {"member": "cell 5, site 73 (In2Ga)", "r²SCAN": 2.69, "HSE06": 2.88, "DD-PBE0": 3.75, "HISS": 3.77, "HSE06, relaxed": 2.97}, {"member": "cell 6, site 92 (Ga2)", "r²SCAN": 3.19, "HSE06": 3.48, "DD-PBE0": 4.39, "HISS": 4.52, "HSE06, relaxed": 3.53}, {"member": "cell 7, site 105 (Ga3)", "r²SCAN": 2.77, "HSE06": 3.01, "DD-PBE0": 3.91, "HISS": 4.03, "HSE06, relaxed": 3.08}, {"member": "cell 8, site 95 (In2Ga)", "r²SCAN": 2.73, "HSE06": 2.9, "DD-PBE0": 3.76, "HISS": 3.74, "HSE06, relaxed": 2.99}], "agreement": {"margin": 0.05, "all methods": {"on_each_member's_sign": {"agree": 8, "disagree": 0}, "on_each_pair's_order": {"agree": 24, "disagree": 0, "too_close_to_tell": 4}}, "HSE06 against r²SCAN": {"on_each_member's_sign": {"agree": 8, "disagree": 0}, "on_each_pair's_order": {"agree": 25, "disagree": 0, "too_close_to_tell": 3}, "mean_difference": 0.241, "mean_absolute_difference_as_percent_of_the_mean_size": 8.4, "mean_absolute_difference_in_changes_between_members_as_percent_of_their_mean_size": 18.9}, "DD-PBE0 against r²SCAN": {"on_each_member's_sign": {"agree": 8, "disagree": 0}, "on_each_pair's_order": {"agree": 25, "disagree": 0, "too_close_to_tell": 3}, "mean_difference": 1.13, "mean_absolute_difference_as_percent_of_the_mean_size": 39.4, "mean_absolute_difference_in_changes_between_members_as_percent_of_their_mean_size": 24.8}, "HISS against r²SCAN": {"on_each_member's_sign": {"agree": 8, "disagree": 0}, "on_each_pair's_order": {"agree": 24, "disagree": 0, "too_close_to_tell": 4}, "mean_difference": 1.2, "mean_absolute_difference_as_percent_of_the_mean_size": 41.9, "mean_absolute_difference_in_changes_between_members_as_percent_of_their_mean_size": 40.7}, "HSE06, relaxed against r²SCAN": {"on_each_member's_sign": {"agree": 7, "disagree": 0}, "on_each_pair's_order": {"agree": 19, "disagree": 0, "too_close_to_tell": 2}, "mean_difference": 0.3, "mean_absolute_difference_as_percent_of_the_mean_size": 10.4, "mean_absolute_difference_in_changes_between_members_as_percent_of_their_mean_size": 11.1}}}, {"quantity": "the formation energy at charge 0, in eV", "methods_and_checks": ["Plane-wave PAW DFT, in periodic amorphous cells of about 72 metal atoms that a learned potential quenched and r²SCAN relaxed. r²SCAN found the structures, and the hybrids are single points there. DD-PBE0 has 1/ε∞ of exact exchange, and HISS is a double range-separated hybrid. \"HSE06, relaxed\" is no single point, but has each structure converged again in HSE06. At each charge DFT relaxed starting structures about the site, and for a full shell that stayed there a learned potential proposed more. The lowest form at the site was taken, which needn't be the lowest in the cell. Where hops were searched, it then settled, step by step, into any lower minimum that it reaches with its electrons kept, either over less than 0.2 eV or, if that minimum is no hop away, by a way no higher than its lowest hop. Values are for the settled form unless they say otherwise. At charge 0 only forms with both H on metals were searched, and others may lie lower. At +2, which was searched less widely, the pair is H₂, or one H on metal with a hydroxyl near it. A formation energy has the Fermi level at the conduction edge, counts O from ½O₂ and H from ½H₂ at rest, and has Kumagai and Oba's correction for a charge's images. A level (q/q′) is the Fermi level at which those charges tie. Levels are counted from the same method's conduction edge in the perfect cell, with its atoms at rest, so a negative one is in the gap and a positive one in the band. A site that has no such form, as one that traps nothing, has no value. From each method's conduction edge, 29 levels lay on average 0.57 eV higher in r²SCAN than in the RPA with G₀W₀'s edge, and 0.40 higher in HSE06 (19 and 14% of G₀W₀'s gap). DD-PBE0's and HISS's differed from the RPA's by 2 and 5% of it (root mean squares), though their gaps are 17% wider. In a larger sample r²SCAN's offset from the RPA was about 60% greater in Ga₂O₃ than in In-rich films, and HSE06's 35% (from seven and eight levels), so both probably understate a fall in levels with Ga. Shallow forms may ionise in a larger cell, and are commonest in films with little Ga. We found no measured thermodynamic level or formation energy of this defect in an amorphous film, so those and their trends with composition are unchecked. HSE06's gap of amorphous InGaZnO₄ is 21% under measured ones, and DD-PBE0's and HISS's are 8 to 9% over."], "members": [{"member": "cell 1, site 165 (InGa2)", "r²SCAN": 4.32, "HSE06": 3.94, "DD-PBE0": 3.87, "HISS": 3.8, "HSE06, relaxed": 3.93}, {"member": "cell 2, site 166 (Ga4)", "r²SCAN": 4.34, "HSE06": 4.14, "DD-PBE0": 4.14, "HISS": 4.23, "HSE06, relaxed": 4.14}, {"member": "cell 3, site 164 (InGa2)", "r²SCAN": 4.24, "HSE06": 4.03, "DD-PBE0": 4.01, "HISS": 4.09, "HSE06, relaxed": 4.04}, {"member": "cell 4, site 120 (Ga3)", "r²SCAN": 4.33, "HSE06": 4.29, "DD-PBE0": 4.31, "HISS": 4.55, "HSE06, relaxed": 4.29}, {"member": "cell 5, site 73 (In2Ga)", "note": "Its own metals are InGa2.", "r²SCAN": 3.51, "HSE06": 3.37, "DD-PBE0": 3.36, "HISS": 3.44, "HSE06, relaxed": 3.38}, {"member": "cell 6, site 92 (Ga2)", "r²SCAN": 3.3, "HSE06": 3.19, "DD-PBE0": 3.21, "HISS": 3.41, "HSE06, relaxed": 3.18}, {"member": "cell 7, site 105 (Ga3)", "r²SCAN": 4.3, "HSE06": 4.22, "DD-PBE0": 4.23, "HISS": 4.42, "HSE06, relaxed": 4.21}, {"member": "cell 8, site 95 (In2Ga)", "r²SCAN": 4.05, "HSE06": 3.92, "DD-PBE0": 3.92, "HISS": 4.12, "HSE06, relaxed": 3.92}], "agreement": {"margin": 0.05, "all methods": {"on_each_member's_sign": {"agree": 8, "disagree": 0}, "on_each_pair's_order": {"agree": 18, "disagree": 2, "too_close_to_tell": 8}}, "HSE06 against r²SCAN": {"on_each_member's_sign": {"agree": 8, "disagree": 0}, "on_each_pair's_order": {"agree": 20, "disagree": 1, "too_close_to_tell": 7}, "mean_difference": -0.161, "mean_absolute_difference_as_percent_of_the_mean_size": 4.0, "mean_absolute_difference_in_changes_between_members_as_percent_of_their_mean_size": 27.0}, "DD-PBE0 against r²SCAN": {"on_each_member's_sign": {"agree": 8, "disagree": 0}, "on_each_pair's_order": {"agree": 20, "disagree": 1, "too_close_to_tell": 7}, "mean_difference": -0.168, "mean_absolute_difference_as_percent_of_the_mean_size": 4.1, "mean_absolute_difference_in_changes_between_members_as_percent_of_their_mean_size": 34.0}, "HISS against r²SCAN": {"on_each_member's_sign": {"agree": 8, "disagree": 0}, "on_each_pair's_order": {"agree": 18, "disagree": 2, "too_close_to_tell": 8}, "mean_difference": -0.0412, "mean_absolute_difference_as_percent_of_the_mean_size": 4.2, "mean_absolute_difference_in_changes_between_members_as_percent_of_their_mean_size": 59.8}, "HSE06, relaxed against r²SCAN": {"on_each_member's_sign": {"agree": 8, "disagree": 0}, "on_each_pair's_order": {"agree": 20, "disagree": 1, "too_close_to_tell": 7}, "mean_difference": -0.162, "mean_absolute_difference_as_percent_of_the_mean_size": 4.0, "mean_absolute_difference_in_changes_between_members_as_percent_of_their_mean_size": 26.4}}}, {"quantity": "the energy of filling the same site's vacancy from H₂, from charge 0 to 0, for each H and with electrons at the conduction edge, in eV", "methods_and_checks": ["Plane-wave PAW DFT, in periodic amorphous cells of about 72 metal atoms that a learned potential quenched and r²SCAN relaxed. r²SCAN found the structures, and the hybrids are single points there. DD-PBE0 has 1/ε∞ of exact exchange, and HISS is a double range-separated hybrid. \"HSE06, relaxed\" is no single point, but has each structure converged again in HSE06. At each charge DFT relaxed starting structures about the site, and for a full shell that stayed there a learned potential proposed more. The lowest form at the site was taken, which needn't be the lowest in the cell. Where hops were searched, it then settled, step by step, into any lower minimum that it reaches with its electrons kept, either over less than 0.2 eV or, if that minimum is no hop away, by a way no higher than its lowest hop. Values are for the settled form unless they say otherwise. At charge 0 only forms with both H on metals were searched, and others may lie lower. At +2, which was searched less widely, the pair is H₂, or one H on metal with a hydroxyl near it. A formation energy has the Fermi level at the conduction edge, counts O from ½O₂ and H from ½H₂ at rest, and has Kumagai and Oba's correction for a charge's images. A level (q/q′) is the Fermi level at which those charges tie. Levels are counted from the same method's conduction edge in the perfect cell, with its atoms at rest, so a negative one is in the gap and a positive one in the band. A site that has no such form, as one that traps nothing, has no value. From each method's conduction edge, 29 levels lay on average 0.57 eV higher in r²SCAN than in the RPA with G₀W₀'s edge, and 0.40 higher in HSE06 (19 and 14% of G₀W₀'s gap). DD-PBE0's and HISS's differed from the RPA's by 2 and 5% of it (root mean squares), though their gaps are 17% wider. In a larger sample r²SCAN's offset from the RPA was about 60% greater in Ga₂O₃ than in In-rich films, and HSE06's 35% (from seven and eight levels), so both probably understate a fall in levels with Ga. Shallow forms may ionise in a larger cell, and are commonest in films with little Ga. We found no measured thermodynamic level or formation energy of this defect in an amorphous film, so those and their trends with composition are unchecked. HSE06's gap of amorphous InGaZnO₄ is 21% under measured ones, and DD-PBE0's and HISS's are 8 to 9% over."], "members": [{"member": "cell 1, site 165 (InGa2)", "r²SCAN": -0.03, "HSE06": -0.15, "DD-PBE0": -0.23, "HISS": -0.46, "HSE06, relaxed": -0.15}, {"member": "cell 2, site 166 (Ga4)", "r²SCAN": 0.3, "HSE06": 0.25, "DD-PBE0": 0.21, "HISS": 0.08, "HSE06, relaxed": 0.25}, {"member": "cell 3, site 164 (InGa2)", "r²SCAN": 0.11, "HSE06": 0.15, "DD-PBE0": 0.12, "HISS": 0.04, "HSE06, relaxed": 0.15}, {"member": "cell 4, site 120 (Ga3)", "r²SCAN": -0.09, "HSE06": 0.0, "DD-PBE0": -0.02, "HISS": -0.07, "HSE06, relaxed": 0.0}, {"member": "cell 5, site 73 (In2Ga)", "r²SCAN": 0.22, "HSE06": 0.21, "DD-PBE0": 0.16, "HISS": -0.01, "HSE06, relaxed": 0.2}, {"member": "cell 6, site 92 (Ga2)", "r²SCAN": 0.15, "HSE06": 0.18, "DD-PBE0": 0.16, "HISS": 0.08, "HSE06, relaxed": 0.18}, {"member": "cell 7, site 105 (Ga3)", "r²SCAN": 0.12, "HSE06": 0.19, "DD-PBE0": 0.17, "HISS": 0.09, "HSE06, relaxed": 0.19}, {"member": "cell 8, site 95 (In2Ga)", "r²SCAN": 0.17, "HSE06": 0.26, "DD-PBE0": 0.24, "HISS": 0.21, "HSE06, relaxed": 0.26}], "agreement": {"margin": 0.05, "all methods": {"on_each_member's_sign": {"agree": 4, "disagree": 0, "too_close_to_tell": 4}, "on_each_pair's_order": {"agree": 13, "disagree": 4, "too_close_to_tell": 11}}, "HSE06 against r²SCAN": {"on_each_member's_sign": {"agree": 6, "disagree": 0, "too_close_to_tell": 2}, "on_each_pair's_order": {"agree": 17, "disagree": 1, "too_close_to_tell": 10}, "mean_difference": 0.0175, "mean_absolute_difference_as_percent_of_the_mean_size": 42.0, "mean_absolute_difference_in_changes_between_members_as_percent_of_their_mean_size": 57.8}, "DD-PBE0 against r²SCAN": {"on_each_member's_sign": {"agree": 6, "disagree": 0, "too_close_to_tell": 2}, "on_each_pair's_order": {"agree": 14, "disagree": 1, "too_close_to_tell": 13}, "mean_difference": -0.0175, "mean_absolute_difference_as_percent_of_the_mean_size": 47.1, "mean_absolute_difference_in_changes_between_members_as_percent_of_their_mean_size": 72.1}, "HISS against r²SCAN": {"on_each_member's_sign": {"agree": 5, "disagree": 0, "too_close_to_tell": 3}, "on_each_pair's_order": {"agree": 14, "disagree": 4, "too_close_to_tell": 10}, "mean_difference": -0.124, "mean_absolute_difference_as_percent_of_the_mean_size": 93.3, "mean_absolute_difference_in_changes_between_members_as_percent_of_their_mean_size": 122.0}, "HSE06, relaxed against r²SCAN": {"on_each_member's_sign": {"agree": 6, "disagree": 0, "too_close_to_tell": 2}, "on_each_pair's_order": {"agree": 16, "disagree": 1, "too_close_to_tell": 11}, "mean_difference": 0.0163, "mean_absolute_difference_as_percent_of_the_mean_size": 42.9, "mean_absolute_difference_in_changes_between_members_as_percent_of_their_mean_size": 58.5}}}, {"quantity": "the energy of filling the same site's vacancy from H₂, from charge +2 to 0, for each H and with electrons at the conduction edge, in eV", "methods_and_checks": ["Plane-wave PAW DFT, in periodic amorphous cells of about 72 metal atoms that a learned potential quenched and r²SCAN relaxed. r²SCAN found the structures, and the hybrids are single points there. DD-PBE0 has 1/ε∞ of exact exchange, and HISS is a double range-separated hybrid. \"HSE06, relaxed\" is no single point, but has each structure converged again in HSE06. At each charge DFT relaxed starting structures about the site, and for a full shell that stayed there a learned potential proposed more. The lowest form at the site was taken, which needn't be the lowest in the cell. Where hops were searched, it then settled, step by step, into any lower minimum that it reaches with its electrons kept, either over less than 0.2 eV or, if that minimum is no hop away, by a way no higher than its lowest hop. Values are for the settled form unless they say otherwise. At charge 0 only forms with both H on metals were searched, and others may lie lower. At +2, which was searched less widely, the pair is H₂, or one H on metal with a hydroxyl near it. A formation energy has the Fermi level at the conduction edge, counts O from ½O₂ and H from ½H₂ at rest, and has Kumagai and Oba's correction for a charge's images. A level (q/q′) is the Fermi level at which those charges tie. Levels are counted from the same method's conduction edge in the perfect cell, with its atoms at rest, so a negative one is in the gap and a positive one in the band. A site that has no such form, as one that traps nothing, has no value. From each method's conduction edge, 29 levels lay on average 0.57 eV higher in r²SCAN than in the RPA with G₀W₀'s edge, and 0.40 higher in HSE06 (19 and 14% of G₀W₀'s gap). DD-PBE0's and HISS's differed from the RPA's by 2 and 5% of it (root mean squares), though their gaps are 17% wider. In a larger sample r²SCAN's offset from the RPA was about 60% greater in Ga₂O₃ than in In-rich films, and HSE06's 35% (from seven and eight levels), so both probably understate a fall in levels with Ga. Shallow forms may ionise in a larger cell, and are commonest in films with little Ga. We found no measured thermodynamic level or formation energy of this defect in an amorphous film, so those and their trends with composition are unchecked. HSE06's gap of amorphous InGaZnO₄ is 21% under measured ones, and DD-PBE0's and HISS's are 8 to 9% over."], "members": [{"member": "cell 1, site 165 (InGa2)", "r²SCAN": 0.77, "HSE06": 0.53, "DD-PBE0": 0.04, "HISS": -0.01, "HSE06, relaxed": 0.5}, {"member": "cell 2, site 166 (Ga4)", "r²SCAN": 0.28, "HSE06": 0.1, "DD-PBE0": -0.36, "HISS": -0.33, "HSE06, relaxed": 0.07}, {"member": "cell 3, site 164 (InGa2)", "r²SCAN": 0.9, "HSE06": 0.74, "DD-PBE0": 0.29, "HISS": 0.31, "HSE06, relaxed": 0.71}, {"member": "cell 4, site 120 (Ga3)", "r²SCAN": 0.22, "HSE06": 0.14, "DD-PBE0": -0.3, "HISS": -0.22, "HSE06, relaxed": 0.11}, {"member": "cell 5, site 73 (In2Ga)", "r²SCAN": 0.27, "HSE06": 0.03, "DD-PBE0": -0.45, "HISS": -0.5, "HSE06, relaxed": -0.01}, {"member": "cell 6, site 92 (Ga2)", "r²SCAN": -0.84, "HSE06": -1.04, "DD-PBE0": -1.51, "HISS": -1.55, "HSE06, relaxed": -1.07}, {"member": "cell 7, site 105 (Ga3)", "r²SCAN": 0.46, "HSE06": 0.35, "DD-PBE0": -0.1, "HISS": -0.07, "HSE06, relaxed": 0.32}, {"member": "cell 8, site 95 (In2Ga)", "r²SCAN": 0.07, "HSE06": -0.06, "DD-PBE0": -0.51, "HISS": -0.45, "HSE06, relaxed": -0.1}], "agreement": {"margin": 0.05, "all methods": {"on_each_member's_sign": {"agree": 2, "disagree": 5, "too_close_to_tell": 1}, "on_each_pair's_order": {"agree": 24, "disagree": 1, "too_close_to_tell": 3}}, "HSE06 against r²SCAN": {"on_each_member's_sign": {"agree": 6, "disagree": 1, "too_close_to_tell": 1}, "on_each_pair's_order": {"agree": 25, "disagree": 0, "too_close_to_tell": 3}, "mean_difference": -0.168, "mean_absolute_difference_as_percent_of_the_mean_size": 35.2, "mean_absolute_difference_in_changes_between_members_as_percent_of_their_mean_size": 12.2}, "DD-PBE0 against r²SCAN": {"on_each_member's_sign": {"agree": 2, "disagree": 5, "too_close_to_tell": 1}, "on_each_pair's_order": {"agree": 25, "disagree": 1, "too_close_to_tell": 2}, "mean_difference": -0.629, "mean_absolute_difference_as_percent_of_the_mean_size": 132.0, "mean_absolute_difference_in_changes_between_members_as_percent_of_their_mean_size": 15.7}, "HISS against r²SCAN": {"on_each_member's_sign": {"agree": 2, "disagree": 5, "too_close_to_tell": 1}, "on_each_pair's_order": {"agree": 24, "disagree": 1, "too_close_to_tell": 3}, "mean_difference": -0.619, "mean_absolute_difference_as_percent_of_the_mean_size": 129.9, "mean_absolute_difference_in_changes_between_members_as_percent_of_their_mean_size": 25.5}, "HSE06, relaxed against r²SCAN": {"on_each_member's_sign": {"agree": 6, "disagree": 1, "too_close_to_tell": 1}, "on_each_pair's_order": {"agree": 25, "disagree": 0, "too_close_to_tell": 3}, "mean_difference": -0.2, "mean_absolute_difference_as_percent_of_the_mean_size": 42.0, "mean_absolute_difference_in_changes_between_members_as_percent_of_their_mean_size": 12.4}}}, {"quantity": "the barrier of the lowest hop found at charge 0 (H moves among the metals), in eV", "methods_and_checks": ["Plane-wave PAW DFT, in periodic amorphous cells of about 72 metal atoms that a learned potential quenched and r²SCAN relaxed. r²SCAN found the structures, and the hybrids are single points there. DD-PBE0 has 1/ε∞ of exact exchange, and HISS is a double range-separated hybrid. \"HSE06, relaxed\" is no single point, but has each structure converged again in HSE06. At each charge DFT relaxed starting structures about the site, and for a full shell that stayed there a learned potential proposed more. The lowest form at the site was taken, which needn't be the lowest in the cell. Where hops were searched, it then settled, step by step, into any lower minimum that it reaches with its electrons kept, either over less than 0.2 eV or, if that minimum is no hop away, by a way no higher than its lowest hop. Values are for the settled form unless they say otherwise. At charge 0 only forms with both H on metals were searched, and others may lie lower. At +2, which was searched less widely, the pair is H₂, or one H on metal with a hydroxyl near it. A hop moves an O or H by over 1.5 Å to another site, or changes what an H is bonded to. It keeps any trapped electrons at every minimum and saddle on its way, and in r²SCAN has a barrier back of at least 0.15 eV. Its barrier is r²SCAN's highest saddle over the start, with no zero-point energy or correction for images. Where it has several, those within 0.1 eV of that one were tested too, and some lower ones, as where its prefactor is large. Its rate adds the waiting time over any of them that lengthens the wait by a quarter or more in some method. An untested one may still be the slowest. A rate is along that one way, and counts no time in any minimum but the start. A hop's end may fall further. A single hop may be undone, so these aren't the activation energies of diffusion. A hop is a site's lowest of its sort in r²SCAN, even where the defect would sooner ionise. A site has no value where none of that sort was converged, and may have none where its search suggests a lower one, so those that have one needn't be typical. Nor has it one in a method in which the hop is shallow, with a filled level at its start or a counted saddle over the conduction edge or within 0.3 eV of it. Against the RPA at the same structures, 36 barriers of defects with H were on average 12% lower in r²SCAN, and 7 to 8% in HSE06 and DD-PBE0, while HISS's scattered by 12%. For 24 of bare vacancies, the root mean square difference was 5% in HSE06 and DD-PBE0, 10% in r²SCAN and 14% in HISS. Converged again in cells eight times as large, in r²SCAN at the lower cutoff, 61 barriers moved by 0.10 eV (root mean square; 12% of their mean), and most where the defect rearranges the film widely. Nine more had saddles whose filled level lay over r²SCAN's conduction edge or within 0.3 eV of it, and at least four of those ionised. Even with their electrons kept at the defect, the nine fell by 25% on average (17% in HSE06 at those structures), and two by over 75%. We found no measured barrier or rate that is known to be this defect's, so these values are unchecked. Models of films' anneals and transistors' drift that were built on like calculations have missed their tests against measurements."], "members": [{"member": "cell 1, site 165 (InGa2)", "r²SCAN": 0.7, "HSE06": 0.8, "DD-PBE0": 0.84, "HISS": 0.96, "HSE06, relaxed": 0.79}, {"member": "cell 2, site 166 (Ga4)", "r²SCAN": 1.13, "HSE06": 1.31, "DD-PBE0": 1.38, "HISS": 1.63, "HSE06, relaxed": 1.31}, {"member": "cell 3, site 164 (InGa2)", "r²SCAN": 0.69, "HSE06": 0.75, "DD-PBE0": 0.79, "HISS": 0.95, "HSE06, relaxed": 0.75}, {"member": "cell 4, site 120 (Ga3)", "r²SCAN": 0.72, "HSE06": 0.71, "DD-PBE0": 0.72, "HISS": 0.74, "HSE06, relaxed": 0.69}, {"member": "cell 5, site 73 (In2Ga)", "note": "Its own metals are InGa2.", "r²SCAN": 0.47, "HSE06": 0.52, "DD-PBE0": 0.55, "HISS": 0.65, "HSE06, relaxed": 0.52}, {"member": "cell 6, site 92 (Ga2)", "r²SCAN": 1.67, "HSE06": 1.76, "DD-PBE0": 1.81, "HISS": 2.01, "HSE06, relaxed": 1.77}, {"member": "cell 7, site 105 (Ga3)", "r²SCAN": 0.7, "HSE06": 0.8, "DD-PBE0": 0.84, "HISS": 0.99, "HSE06, relaxed": 0.79}, {"member": "cell 8, site 95 (In2Ga)", "r²SCAN": 0.58, "HSE06": 0.65, "DD-PBE0": 0.68, "HISS": 0.76, "HSE06, relaxed": 0.65}], "agreement": {"margin": 0.05, "all methods": {"on_each_member's_sign": {"agree": 8, "disagree": 0}, "on_each_pair's_order": {"agree": 21, "disagree": 0, "too_close_to_tell": 7}}, "HSE06 against r²SCAN": {"on_each_member's_sign": {"agree": 8, "disagree": 0}, "on_each_pair's_order": {"agree": 22, "disagree": 0, "too_close_to_tell": 6}, "mean_difference": 0.08, "mean_absolute_difference_as_percent_of_the_mean_size": 9.9, "mean_absolute_difference_in_changes_between_members_as_percent_of_their_mean_size": 15.3}, "DD-PBE0 against r²SCAN": {"on_each_member's_sign": {"agree": 8, "disagree": 0}, "on_each_pair's_order": {"agree": 21, "disagree": 0, "too_close_to_tell": 7}, "mean_difference": 0.119, "mean_absolute_difference_as_percent_of_the_mean_size": 14.3, "mean_absolute_difference_in_changes_between_members_as_percent_of_their_mean_size": 19.7}, "HISS against r²SCAN": {"on_each_member's_sign": {"agree": 8, "disagree": 0}, "on_each_pair's_order": {"agree": 21, "disagree": 0, "too_close_to_tell": 7}, "mean_difference": 0.254, "mean_absolute_difference_as_percent_of_the_mean_size": 30.5, "mean_absolute_difference_in_changes_between_members_as_percent_of_their_mean_size": 39.9}, "HSE06, relaxed against r²SCAN": {"on_each_member's_sign": {"agree": 8, "disagree": 0}, "on_each_pair's_order": {"agree": 21, "disagree": 0, "too_close_to_tell": 7}, "mean_difference": 0.0763, "mean_absolute_difference_as_percent_of_the_mean_size": 10.1, "mean_absolute_difference_in_changes_between_members_as_percent_of_their_mean_size": 16.3}}}, {"quantity": "the barrier of the lowest hop found at charge 0 (from two H on metals to one H on metal and a hydroxyl), in eV", "methods_and_checks": ["Plane-wave PAW DFT, in periodic amorphous cells of about 72 metal atoms that a learned potential quenched and r²SCAN relaxed. r²SCAN found the structures, and the hybrids are single points there. DD-PBE0 has 1/ε∞ of exact exchange, and HISS is a double range-separated hybrid. \"HSE06, relaxed\" is no single point, but has each structure converged again in HSE06. At each charge DFT relaxed starting structures about the site, and for a full shell that stayed there a learned potential proposed more. The lowest form at the site was taken, which needn't be the lowest in the cell. Where hops were searched, it then settled, step by step, into any lower minimum that it reaches with its electrons kept, either over less than 0.2 eV or, if that minimum is no hop away, by a way no higher than its lowest hop. Values are for the settled form unless they say otherwise. At charge 0 only forms with both H on metals were searched, and others may lie lower. At +2, which was searched less widely, the pair is H₂, or one H on metal with a hydroxyl near it. A hop moves an O or H by over 1.5 Å to another site, or changes what an H is bonded to. It keeps any trapped electrons at every minimum and saddle on its way, and in r²SCAN has a barrier back of at least 0.15 eV. Its barrier is r²SCAN's highest saddle over the start, with no zero-point energy or correction for images. Where it has several, those within 0.1 eV of that one were tested too, and some lower ones, as where its prefactor is large. Its rate adds the waiting time over any of them that lengthens the wait by a quarter or more in some method. An untested one may still be the slowest. A rate is along that one way, and counts no time in any minimum but the start. A hop's end may fall further. A single hop may be undone, so these aren't the activation energies of diffusion. A hop is a site's lowest of its sort in r²SCAN, even where the defect would sooner ionise. A site has no value where none of that sort was converged, and may have none where its search suggests a lower one, so those that have one needn't be typical. Nor has it one in a method in which the hop is shallow, with a filled level at its start or a counted saddle over the conduction edge or within 0.3 eV of it. Against the RPA at the same structures, 36 barriers of defects with H were on average 12% lower in r²SCAN, and 7 to 8% in HSE06 and DD-PBE0, while HISS's scattered by 12%. For 24 of bare vacancies, the root mean square difference was 5% in HSE06 and DD-PBE0, 10% in r²SCAN and 14% in HISS. Converged again in cells eight times as large, in r²SCAN at the lower cutoff, 61 barriers moved by 0.10 eV (root mean square; 12% of their mean), and most where the defect rearranges the film widely. Nine more had saddles whose filled level lay over r²SCAN's conduction edge or within 0.3 eV of it, and at least four of those ionised. Even with their electrons kept at the defect, the nine fell by 25% on average (17% in HSE06 at those structures), and two by over 75%. We found no measured barrier or rate that is known to be this defect's, so these values are unchecked. Models of films' anneals and transistors' drift that were built on like calculations have missed their tests against measurements."], "members": [{"member": "cell 2, site 166 (Ga4)", "HSE06": 1.3, "DD-PBE0": 1.37, "HISS": 1.65, "HSE06, relaxed": 1.32}, {"member": "cell 5, site 73 (In2Ga)", "note": "Its own metals are InGa2.", "r²SCAN": 0.66, "HSE06": 0.75, "DD-PBE0": 0.81, "HISS": 1.01, "HSE06, relaxed": 0.75}, {"member": "cell 6, site 92 (Ga2)", "r²SCAN": 1.04, "HSE06": 1.07, "DD-PBE0": 1.12, "HISS": 1.29, "HSE06, relaxed": 1.08}, {"member": "cell 7, site 105 (Ga3)", "HSE06": 0.92, "DD-PBE0": 0.96, "HISS": 1.05, "HSE06, relaxed": 0.92}], "agreement": {"margin": 0.05, "all methods": {"on_each_member's_sign": {"agree": 4, "disagree": 0}, "on_each_pair's_order": {"agree": 5, "disagree": 0, "too_close_to_tell": 1}}, "DD-PBE0 against HSE06": {"on_each_member's_sign": {"agree": 4, "disagree": 0}, "on_each_pair's_order": {"agree": 6, "disagree": 0}, "mean_difference": 0.055, "mean_absolute_difference_as_percent_of_the_mean_size": 5.4, "mean_absolute_difference_in_changes_between_members_as_percent_of_their_mean_size": 5.6}, "HISS against HSE06": {"on_each_member's_sign": {"agree": 4, "disagree": 0}, "on_each_pair's_order": {"agree": 5, "disagree": 0, "too_close_to_tell": 1}, "mean_difference": 0.24, "mean_absolute_difference_as_percent_of_the_mean_size": 23.8, "mean_absolute_difference_in_changes_between_members_as_percent_of_their_mean_size": 38.9}, "HSE06, relaxed against HSE06": {"on_each_member's_sign": {"agree": 4, "disagree": 0}, "on_each_pair's_order": {"agree": 6, "disagree": 0}, "mean_difference": 0.0075, "mean_absolute_difference_as_percent_of_the_mean_size": 0.7, "mean_absolute_difference_in_changes_between_members_as_percent_of_their_mean_size": 3.9}, "r²SCAN against HSE06": {"on_each_member's_sign": {"agree": 2, "disagree": 0}, "on_each_pair's_order": {"agree": 1, "disagree": 0}, "mean_difference": -0.06, "mean_absolute_difference_as_percent_of_the_mean_size": 6.6, "mean_absolute_difference_in_changes_between_members_as_percent_of_their_mean_size": 18.7}}}, {"quantity": "the barrier of the lowest hop found at charge 0 (from two H on metals to H₂), in eV", "methods_and_checks": ["Plane-wave PAW DFT, in periodic amorphous cells of about 72 metal atoms that a learned potential quenched and r²SCAN relaxed. r²SCAN found the structures, and the hybrids are single points there. DD-PBE0 has 1/ε∞ of exact exchange, and HISS is a double range-separated hybrid. \"HSE06, relaxed\" is no single point, but has each structure converged again in HSE06. At each charge DFT relaxed starting structures about the site, and for a full shell that stayed there a learned potential proposed more. The lowest form at the site was taken, which needn't be the lowest in the cell. Where hops were searched, it then settled, step by step, into any lower minimum that it reaches with its electrons kept, either over less than 0.2 eV or, if that minimum is no hop away, by a way no higher than its lowest hop. Values are for the settled form unless they say otherwise. At charge 0 only forms with both H on metals were searched, and others may lie lower. At +2, which was searched less widely, the pair is H₂, or one H on metal with a hydroxyl near it. A hop moves an O or H by over 1.5 Å to another site, or changes what an H is bonded to. It keeps any trapped electrons at every minimum and saddle on its way, and in r²SCAN has a barrier back of at least 0.15 eV. Its barrier is r²SCAN's highest saddle over the start, with no zero-point energy or correction for images. Where it has several, those within 0.1 eV of that one were tested too, and some lower ones, as where its prefactor is large. Its rate adds the waiting time over any of them that lengthens the wait by a quarter or more in some method. An untested one may still be the slowest. A rate is along that one way, and counts no time in any minimum but the start. A hop's end may fall further. A single hop may be undone, so these aren't the activation energies of diffusion. A hop is a site's lowest of its sort in r²SCAN, even where the defect would sooner ionise. A site has no value where none of that sort was converged, and may have none where its search suggests a lower one, so those that have one needn't be typical. Nor has it one in a method in which the hop is shallow, with a filled level at its start or a counted saddle over the conduction edge or within 0.3 eV of it. Against the RPA at the same structures, 36 barriers of defects with H were on average 12% lower in r²SCAN, and 7 to 8% in HSE06 and DD-PBE0, while HISS's scattered by 12%. For 24 of bare vacancies, the root mean square difference was 5% in HSE06 and DD-PBE0, 10% in r²SCAN and 14% in HISS. Converged again in cells eight times as large, in r²SCAN at the lower cutoff, 61 barriers moved by 0.10 eV (root mean square; 12% of their mean), and most where the defect rearranges the film widely. Nine more had saddles whose filled level lay over r²SCAN's conduction edge or within 0.3 eV of it, and at least four of those ionised. Even with their electrons kept at the defect, the nine fell by 25% on average (17% in HSE06 at those structures), and two by over 75%. We found no measured barrier or rate that is known to be this defect's, so these values are unchecked. Models of films' anneals and transistors' drift that were built on like calculations have missed their tests against measurements."], "members": [{"member": "cell 4, site 120 (Ga3)", "r²SCAN": 1.65, "HSE06": 1.68, "DD-PBE0": 1.73, "HISS": 1.81, "HSE06, relaxed": 1.66}, {"member": "cell 5, site 73 (In2Ga)", "note": "Its own metals are InGa2.", "r²SCAN": 2.18, "HSE06": 2.33, "DD-PBE0": 2.41, "HISS": 2.68, "HSE06, relaxed": 2.33}, {"member": "cell 6, site 92 (Ga2)", "r²SCAN": 1.44, "HSE06": 1.48, "DD-PBE0": 1.53, "HISS": 1.65, "HSE06, relaxed": 1.5}, {"member": "cell 7, site 105 (Ga3)", "DD-PBE0": 1.43, "HISS": 1.64, "HSE06, relaxed": 1.3}, {"member": "cell 8, site 95 (In2Ga)", "HSE06": 1.11, "DD-PBE0": 1.17, "HISS": 1.32, "HSE06, relaxed": 1.1}], "agreement": {"margin": 0.05, "all methods": {"on_each_member's_sign": {"agree": 5, "disagree": 0}, "on_each_pair's_order": {"agree": 9, "disagree": 0, "too_close_to_tell": 1}}, "HISS against DD-PBE0": {"on_each_member's_sign": {"agree": 5, "disagree": 0}, "on_each_pair's_order": {"agree": 9, "disagree": 0, "too_close_to_tell": 1}, "mean_difference": 0.166, "mean_absolute_difference_as_percent_of_the_mean_size": 10.0, "mean_absolute_difference_in_changes_between_members_as_percent_of_their_mean_size": 16.9}, "HSE06, relaxed against DD-PBE0": {"on_each_member's_sign": {"agree": 5, "disagree": 0}, "on_each_pair's_order": {"agree": 10, "disagree": 0}, "mean_difference": -0.076, "mean_absolute_difference_as_percent_of_the_mean_size": 4.6, "mean_absolute_difference_in_changes_between_members_as_percent_of_their_mean_size": 7.6}, "HSE06 against DD-PBE0": {"on_each_member's_sign": {"agree": 4, "disagree": 0}, "on_each_pair's_order": {"agree": 6, "disagree": 0}, "mean_difference": -0.06, "mean_absolute_difference_as_percent_of_the_mean_size": 3.5, "mean_absolute_difference_in_changes_between_members_as_percent_of_their_mean_size": 2.6}, "r²SCAN against DD-PBE0": {"on_each_member's_sign": {"agree": 3, "disagree": 0}, "on_each_pair's_order": {"agree": 3, "disagree": 0}, "mean_difference": -0.133, "mean_absolute_difference_as_percent_of_the_mean_size": 7.1, "mean_absolute_difference_in_changes_between_members_as_percent_of_their_mean_size": 17.0}}}]}